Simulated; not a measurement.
{"material": "I4/mmm NbPd₃(112) on P2₁/c MoO₂(10-1)", "family": "joints between two conductors", "design": {"substrate": "MoO2", "film": "NbPd3", "fit": 1}, "method": "One abrupt interface between two stoichiometric slabs in vacuum, at 0 K, with the film strained to the substrate. Indices are on the axes of each space group's standard setting. Each crystal was relaxed beforehand in r²SCAN+rVV10 in VASP. The learned potential PET-MAD ranked its faces and endings, and with D3 chose the arrangement, and but for magnetic metals and some other magnets set the film's thinning and inner displacements and each slab's far face, which DFT holds as they are. r²SCAN+rVV10 in our DFT code (PAW, 480 eV, dipole correction) relaxed up to 6 Å on each side of the interface, and the same atoms of each slab alone, for up to three pairs of endings. The values are those of the pair with the highest work of separation less the cost of its two cuts, which is the potential's less what the bare slabs gain in DFT.", "check_against_measurements": {"summary": "The works were compared with published values for 30 pairs. The 6 pairs of solid elements, whose values rest on estimated surface energies, were 0.27 J/m² off (root mean square), but the 24 of a metal on a carbide, nitride or boride, mostly measured as liquid drops and then raised by 28% (the median by which the solid metals' calculated surface energies exceed their liquids' measured surface tensions), were 1.3 J/m² too high on average, and their differences hardly beat predicting none (1.15 against 1.26 J/m²). The work functions of 41 faces, nearly all of elements, were 0.31 eV off, and 0.11 eV too low on average. Works between other compounds, and the distance, are unchecked. About a fifth of the library was added after this comparison: most of its magnets, ordered alloys and semimetals, every crystal of over 24 atoms, and those with Pr, Nd or a noble gas.", "properties": {"work of separation": {"bar": "missed, with an error in a change of 1.18 J/m², against a bar of 0.45 and 1.44 for predicting no change", "least_change_taken_as_resolved": "1.45 J/m²"}, "contact potential": {"bar": "missed, with an error in a change of 0.41 eV, against a bar of 0.30 and 0.82 for predicting no change", "least_change_taken_as_resolved": "0.45 eV"}}}, "warnings": ["MoO₂ is taken to have no magnetic order, and so has no spin here, whether or not r²SCAN would give it a moment.", "Nothing tests how far the two crystals would react in time, or whether this interface could be grown. Other faces, endings or oxygen contents can give very different values."], "caution": "Some of these results are doubtful; see the notes after them.", "substrate": {"formula": "MoO2", "space_group": "P2_1/c", "lattice_lengths_A": [5.534, 4.865, 5.636], "face": "(10-1)", "cells_in_the_ending": 1, "outer_planes_before_relaxing": "O₂, Mo₂ at 1.1 Å, O₂ at 2.2 Å, O₂ at 2.5 Å (the cut goes through a plane of O₃, and leaves it partly filled, with O₂)", "on_the_relaxed_bare_face": "each element's outermost atom lies at a depth of 0.0 Å for O and 1.2 Å for Mo", "bare_work_function_eV": 4.81}, "film": {"formula": "NbPd3", "space_group": "I4/mmm", "lattice_lengths_A": [3.896, 3.896, 7.995], "face": "(112)", "cells_in_the_ending": 1, "outer_planes_before_relaxing": "NbPd₃, NbPd₃ at 2.3 Å", "on_the_relaxed_bare_face": "each element's outermost atom lies at a depth of 0.0 Å for Pd and 0.2 Å for Nb", "note": "The lattice lengths are the unstrained crystal's, and the bare levels the strained film's.", "bare_work_function_eV": 4.92}, "fit": "1 cell of NbPd₃(112) on 1 of MoO₂(10-1), with [11-1] along [010], in 27.1 Å² and 54 atoms; the film is strained by +1.1% and +0.2% in the plane and −0.3% along its normal", "values": {"work_of_separation_J_per_m2": 2.41, "shortest_distance_across_A": 2.0, "contact_potential_eV": 0.11}, "standard_errors": {}, "definitions": {"work_of_separation_J_per_m2": "The energy to part the interface into two relaxed slabs, with the film still strained.", "shortest_distance_across_A": "The shortest distance between an atom of the substrate and one of the film.", "contact_potential_eV": "The film's work function less the substrate's, on the bare faces that join."}, "search": ["the learned potential PET-MAD, with D3's dispersion, relaxed 32 placings, and has a work of separation of 2.10 J/m² for this one", "MoO₂ ends, before relaxing and in one cell of its face, in O₂, Mo₂ at 1.1 Å, O₂ at 2.2 Å, O₂ at 2.5 Å (the cut goes through a plane of O₃, and leaves it partly filled, with O₂)", "NbPd₃ ends, before relaxing and in one cell of its face, in NbPd₃, NbPd₃ at 2.3 Å"], "other_endings": [], "bonding": "shortest distance across 2.00 Å (Nb–O, the film's atom first); contacts within 1.17 times their covalent radii and 0.7 Å of both atoms' shortest: Nb–O 7.4 per nm² at 2.00–2.06 Å, Pd–O 3.7 per nm² at 2.36 Å, Pd–Mo 18.5 per nm² at 2.74–3.39 Å", "structure": {"cell_A": [[4.865, 0.0, 0.0], [0.0, 5.569, 0.0], [0.0, 0.0, 38.4]], "symbols": "O O Mo Mo O O O O Mo Mo O O O O Mo Mo O O O O Mo Mo O O O O Mo Mo O O Nb Pd Pd Pd Nb Pd Pd Pd Nb Pd Pd Pd Nb Pd Pd Pd Nb Pd Pd Pd Nb Pd Pd Pd", "substrate_atoms": 30, "positions_from_the_learned_potential_A": [[2.5, 3.88, 6.81], [3.0, 1.2, 7.11], [2.45, 5.24, 8.13], [2.5, 2.65, 8.28], [1.34, 1.17, 9.0], [1.3, 3.98, 9.17], [3.79, 5.32, 9.43], [3.87, 2.63, 9.55], [0.01, 1.04, 10.54], [4.82, 4.14, 10.66], [0.97, 2.56, 11.52], [1.08, 5.42, 11.68], [3.49, 1.2, 11.86], [3.4, 4.05, 12.01], [2.39, 2.47, 12.92], [2.47, 0.0, 13.08], [1.43, 3.99, 13.91], [1.32, 1.29, 14.06], [3.75, 2.62, 14.33], [3.85, 5.49, 14.49], [0.05, 3.91, 15.33], [4.84, 1.43, 15.49], [1.05, 5.42, 16.25], [1.19, 2.72, 16.43], [3.62, 4.02, 16.84], [3.52, 1.36, 17.0], [2.4, 5.36, 17.72], [2.42, 2.88, 17.93], [1.19, 1.25, 18.55], [0.97, 4.24, 18.63], [4.29, 2.81, 31.36], [4.32, 0.02, 31.59], [1.93, 4.21, 31.53], [1.93, 1.42, 31.53], [2.77, 0.02, 29.38], [2.73, 2.81, 29.29], [0.32, 1.42, 29.28], [0.32, 4.2, 29.27], [1.19, 2.81, 27.04], [1.19, 0.02, 27.04], [3.62, 4.2, 27.04], [3.62, 1.42, 27.04], [4.5, 0.02, 24.8], [4.51, 2.81, 24.81], [2.08, 1.41, 24.79], [2.08, 4.2, 24.79], [2.95, 2.8, 22.51], [2.94, 0.02, 22.49], [0.46, 4.22, 22.57], [0.48, 1.41, 22.58], [1.39, 0.04, 20.15], [1.42, 2.82, 20.47], [3.78, 1.46, 20.26], [3.76, 4.23, 20.21]], "relaxed_positions_A": [[2.5, 3.88, 6.81], [3.0, 1.2, 7.11], [2.45, 5.24, 8.13], [2.5, 2.65, 8.28], [1.34, 1.17, 9.0], [1.3, 3.98, 9.17], [3.79, 5.32, 9.43], [3.87, 2.63, 9.55], [0.01, 1.04, 10.54], [4.82, 4.14, 10.66], [0.97, 2.56, 11.52], [1.08, 5.42, 11.68], [3.49, 1.2, 11.86], [3.4, 4.05, 12.01], [2.39, 2.47, 12.92], [2.47, 0.0, 13.08], [1.44, 3.99, 13.92], [1.32, 1.29, 14.07], [3.76, 2.62, 14.33], [3.87, 5.49, 14.48], [0.05, 3.9, 15.34], [4.84, 1.44, 15.5], [1.04, 5.42, 16.26], [1.19, 2.71, 16.43], [3.63, 4.04, 16.82], [3.51, 1.38, 16.99], [2.41, 5.37, 17.67], [2.43, 2.92, 17.93], [1.21, 1.26, 18.54], [0.99, 4.29, 18.63], [4.3, 2.83, 31.38], [4.33, 0.04, 31.61], [1.94, 4.22, 31.55], [1.94, 1.43, 31.55], [2.78, 0.04, 29.4], [2.74, 2.82, 29.31], [0.33, 1.43, 29.29], [0.33, 4.22, 29.29], [1.19, 2.82, 27.05], [1.19, 0.04, 27.05], [3.62, 4.22, 27.05], [3.62, 1.43, 27.05], [4.49, 0.04, 24.8], [4.5, 2.83, 24.83], [2.07, 1.43, 24.8], [2.06, 4.22, 24.8], [2.91, 2.82, 22.53], [2.91, 0.05, 22.53], [0.42, 4.24, 22.59], [0.44, 1.42, 22.59], [1.35, 0.07, 20.14], [1.38, 2.85, 20.46], [3.75, 1.5, 20.29], [3.73, 4.26, 20.27]], "largest_force_eV_per_A": 0.076}, "notes_on_the_results": {"warnings": ["Alone, the slab of MoO₂ has rearranged, moving an atom of O by 1.2 Å. Its bare levels are that slab's, and the work is measured against it."]}, "run_times": ["structure search with the learned potential PET-MAD and D3 (54 atoms): 163 s on 16 vCPUs (AMD EPYC).", "r²SCAN+rVV10 relaxation of a slab in our DFT code, 3 runs (24 to 54 atoms): 46 to 77 s each on 16 vCPUs (AMD EPYC).", "r²SCAN+rVV10 single point of a slab in our DFT code, 3 runs (24 to 54 atoms): 25 to 102 s each on 16 vCPUs (AMD EPYC)."]}